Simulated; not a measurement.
{"formula": "FeZr2S4", "space_group": "Cm", "property": "relaxed structure and formation energy", "method": {"name": "r²SCAN", "program": "dft", "known_error": "On compounds other than oxides and halides in our tests, it missed measured formation enthalpies by 0.06 eV per atom and volumes by 1.6% on average. Its competing phases and elements may have used any of our builds. Put on one zero, their energies agreed within 0.13 meV per atom in nine of ten, but about one magnetic run in fifty ended in another state."}, "notes": ["A learned potential took the relaxation's first steps, and DFT finished it. No distortion of lower symmetry was looked for, except any that an order of spins or orbitals brings, so the crystal may be unstable against one.", "The hull is built from a list of measured and predicted phases of these elements, in the same method. Most of those were relaxed by a learned potential and then loosely by DFT, which in a few left the potential's cell as it was.", "In our tests the cohesive energies of 22 transition metals missed by 0.4 eV per atom on average, and a compound carries its elements' errors in proportion.", "A label such as Zr1 counts that element's sites, in the structure's order.", "The relaxed crystal is itself among the listed phases, one from the Materials Project.", "Its gap is called direct or indirect in the zone of the magnetic cell, which is twice as large as the crystal's primitive cell and folds its bands.", "r²SCAN's large moments can open a gap in a chalcogenide or pnictide of Fe, Co or Ni that is really a metal, as FeSe is, though a real gap may also be over twice as wide.", "r²SCAN can choose the wrong magnetic order, or give one to a crystal that really has none.", "r²SCAN puts the magnetic metals Cr, Fe and Co too low in energy beside many of their compounds, so this crystal's energy above the hull may be too high."], "caution": "Some of these results are doubtful; see the notes after them.", "values": {"formation_energy_eV_per_atom": -1.511, "energy_above_hull_meV_per_atom": 25, "cohesive_energy_eV_per_atom": 5.49, "band_gap_eV": 0.43, "gap_is_direct": true, "least_direct_gap_eV": 0.43, "density_g_per_cm3": 4.36, "volume_Å3_per_atom": 19.92, "magnetic_order": "antiferromagnetic", "kind_of_order_is_decided_in_this_method": true, "net_moment_μB_per_formula_unit": 0.0, "dimensions_of_bonding": 3, "is_polar": true, "nearest_neighbours_Å": {"Fe–S": 2.24, "Zr–S": 2.52}, "neighbours": {"Fe": "4 S (2 at 2.24, 1 at 2.26 and 1 at 2.34 Å) and 3 Zr (2 at 2.97 and 1 at 2.98 Å) [FeS₄ tetrahedron, angles 105 to 113°]", "Zr1": "6 S (1 at 2.52, 2 at 2.59 and 3 at 2.60 Å) and 1 Fe at 2.98 Å [ZrS₆ octahedron, angles 87 to 94°]", "Zr2": "6 S (3 at 2.59, 2 at 2.61 and 1 at 2.67 Å) and 2 Fe at 2.97 Å [ZrS₆ octahedron, angles 87 to 93°]", "S1 and S4": "1 Fe at 2.26 to 2.34 Å and 3 Zr at 2.60 to 2.67 Å", "S2": "3 Zr (1 at 2.52 and 2 at 2.59 Å)", "S3": "2 Fe at 2.24 Å (111° apart) and 3 Zr at 2.59 Å"}, "shortest_distances_of_other_pairs_Å": {"Zr–Zr": 3.54, "Fe–Fe": 3.69}, "lowest_mixture_of_other_formulas": [{"formula": "ZrS2", "space_group": "P-3m1", "share_of_atoms": 0.857, "formation_energy_eV_per_atom": -1.793, "structure_is_from": "the Materials Project"}, {"formula": "Fe", "share_of_atoms": 0.143}], "energy_above_that_mixture_meV_per_atom": 25}, "structure": {"cell": {"a": 13.494, "b": 3.693, "c": 6.325, "beta": 117.74}, "sites": [["Fe", "2a", 0, 0, 0], ["Zr", "2a", 0.1819, 0, 0.859], ["Zr", "2a", 0.6765, 0, 0.3302], ["S", "2a", 0.0573, 0, 0.3978], ["S", "2a", 0.3055, 0, 0.3041], ["S", "2a", 0.5501, 0, 0.8729], ["S", "2a", 0.8042, 0, 0.804]], "relaxed_in": "r²SCAN", "before_relaxation": {"source": "a calculated one from the Materials Project", "space_group": "Cm", "cell": {"a": 13.458, "b": 3.697, "c": 6.334, "beta": 117.93}, "sites": [["Fe", "2a", 0, 0, 0], ["Zr", "2a", 0.1815, 0, 0.8578], ["Zr", "2a", 0.6763, 0, 0.3299], ["S", "2a", 0.0566, 0, 0.3968], ["S", "2a", 0.3051, 0, 0.3032], ["S", "2a", 0.5486, 0, 0.8717], ["S", "2a", 0.8036, 0, 0.8039]]}}, "notes_on_the_results": {"notes": ["Through its 4 S, Fe shares edges with 3 Zr, and corners with 2 Fe (Fe–S–Fe 111°) and 6 Zr. Through its 6 S, Zr1 shares edges with 1 Fe and 6 Zr, and corners with 5 Fe. Through its 6 S, Zr2 shares edges with 2 Fe and 6 Zr, and a corner with 1 Fe.", "The formation energy is relative to ferromagnetic bcc Fe, ω-Zr (lower in r²SCAN than its usual form) and orthorhombic S₈.", "Learned potentials relaxed some other structures of this formula and put them higher, and DFT didn't calculate them, so one may still be lower. The nearest is in space group C2/m, and is estimated to lie about 35 meV per atom higher.", "A non-collinear magnetic order, of which none was calculated, is likely to be lower."]}, "run_times": {"relaxation_and_ground_state": ["r²SCAN single point, 2 runs (7 atoms): 13 s (64 k-points, spin-polarised) and 13 s (324 k-points, light settings) on 4 vCPUs (AMD EPYC).", "r²SCAN single point, 19 runs (spin-polarised): from 8 s (7 atoms, 324 k-points, light settings) to 87 s (28 atoms, 144 k-points, light settings) on 16 vCPUs (AMD EPYC), summing to 9.1 min.", "r²SCAN relaxation, 2 runs (spin-polarised): 23 s (7 atoms, 288 k-points, 6 steps) and 27 s (14 atoms, 72 k-points, 5 steps) on 16 vCPUs (AMD EPYC).", "r²SCAN single point with band energies, 2 runs (14 atoms, 384 k-points, spin-polarised): 55 s (bands at 22 k-points) and 72 s (bands at 258 k-points) on 16 vCPUs (AMD EPYC).", "Together these used 3.2 vCPU-hours."]}}